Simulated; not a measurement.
{"stack_from_the_bottom_up": "RhAl(110) | about 7.5 Cl atoms per nm² | RhAl(110)", "subject": "The electrical resistance and the adhesion of a join that holds foreign atoms, such as an etch, a precursor or the air leaves, as at the floor of a via in a chip's wiring.", "series": ["Conductors on both sides of about 7.5 Cl atoms per nm² (what changes is the conductor)", "About 7.5 foreign atoms per nm² between two crystals of RhAl(110) (what changes is their element)"], "method": {"structure": "Plane-wave PAW r²SCAN in our DFT code, at 0 K, with a smooth cutoff centred on 450 eV and no spin–orbit coupling. The slab has 105 atoms and 63 Å², with vacuum beyond it and a dipole correction. Its crystals share one plane lattice, at which each bulk was relaxed along the normal. Each lead's outer planes keep that bulk's spacing, and the upper ones move as one block. The rest was relaxed with 12 k-points in the plane and 0.2 eV of Gaussian smearing, without spin.", "search": "The learned potentials PET-MAD-XS and PET-MAD proposed forms, in 765 relaxations and short anneals. Those varied each crystal's translation and twin, the foreign atoms' places, those of a compound's unlike atoms, and the number of each lead's atoms at its face (by whole formula units), which come from or go to its bulk. 4 of 4 independent searches ended within 0.01 J/m² of PET-MAD's lowest. r²SCAN relaxed 13 forms, and the lowest that kept both leads' crystals whole is given, whose start PET-MAD had put 0.02 J/m² over its own. The faces, their orientation and the repeat were chosen, and the foreign atoms were kept at the join and from forming a gas's molecules, so their loss wasn't tried.", "resistance": "Landauer transmission at zero bias between two semi-infinite perfect crystals, from plane-wave PAW DFT in our DFT code, in r²SCAN, PBEsol and LAK (the meta-GGA of Lebeda, Aschebrock and Kümmel), all on one structure. The junction's potential comes from a slab of 205 atoms, with about 15 Å or more of each crystal, k-points that span 38 Å or more, a Gaussian smearing of 0.1 eV and no search for lower electronic states. Each crystal's potential comes from a bulk run of its own. The plane waves fade out smoothly around 450 eV in r²SCAN, 390 eV in PBEsol and 570 eV in LAK. The conductance per area, G, is averaged over the electrons' energies at 300 K, with the atoms at rest, and is summed over 1,082 inequivalent k-points in r²SCAN, which the program refined. With G₁ and G₂ the perfect crystals' ballistic conductances, the specific resistance is 1/G − (1/G₁ + 1/G₂)/2, a formula that takes the arriving electrons' directions to be randomised. 1 fΩ m² is 10⁻¹⁵ Ω m².", "adhesion": "The work of separation is the least that was found for a cut at the join, with the foreign atoms free to take any place on either face, so a fast crack may need more. The leads' atoms only relax after each such move, though that can rebuild a face. None comes from or goes to the bulk on parting, so the faces keep any vacancies of the join. The potentials relaxed 689 partings, and r²SCAN their best 6. Those came from two independent searches, whose works agreed within 0.01 J/m². They tried other places for the foreign atoms only in cuts that ran among them or within about a plane of the nearest, though then from any depth, and only relaxed the other cuts. Each half keeps the stack's plane lattice, and was shaken and relaxed by r²SCAN, with no other search for reconstructions. The energies are single points with 26 k-points and 0.15 eV of smearing, extrapolated to none, each with a search for lower electronic states, which tries other magnetic orders in r²SCAN only. PBEsol and RPBE use r²SCAN's structures, scaled evenly to their own mean volume of the two leads."}, "checks_and_errors": {"resistance": "This method missed its lab check. On sharp joins of 27 pairs of elemental metals, the main method differed from the resistances measured in cold, mostly sputtered multilayers by a factor of 1.8 on average, with 16 too high, and several off by over threefold. A magnet counted by a quarter of the sum of its two spins' resistances. Without the 4 pairs that mix most in those samples the mean factor was 1.6. Where two pairs' measurements differ by over 75%, it ordered them rightly 83% of the time. Through a layer of h-BN it was many orders of magnitude under the one measurement, whose transferred sheet may not have been in clean contact. We found no usable measurement for a conducting liner, a residue or a compound's join. As a second code, SIESTA with TBtrans repeated 88 of our smaller junctions in PBEsol, on the same structures and by the same formula. Of those, 53 had a liner or residue, and 81 were drawn at random. It gave no result on 2 more. It hadn't finished 2 more. Our DFT code's whole resistance differed from SIESTA's by a median 1.9%, and by at most 17%.", "adhesion": "Works of adhesion missed our lab check, on 12 similar pairs, nearly all with Cu. Clean cells at 0 K differed from the measurements, most of which were made hot, by 99% of their size on average (10 too high).", "our_tests_of_these_stacks": "In 12 stacks, longer leads with refined k-points moved the resistance by under 4%, but by 9% through graphene. In eight, denser k-points moved the work by under 1%. The structure is far less sure. Nearly tied forms have differed twofold in resistance. In ten such joins a repeat of 1.6 to 2 times the area, with nearly the same amount, changed the resistance by a median 11% and by up to 33%. It changed the work by a median 11% and by up to 43%, except that the weakest join's doubled. Those changes include any misses of the searches. In 12 drawn at random, a search of twice the effort from another seed ended over 0.01 J/m² lower twice and higher twice, by up to 0.09 J/m² (about 4% of a typical work). ", "limits": "A join with foreign atoms is in the lowest form that was found with the conductors' faces free to rearrange, and not as a process would leave it. Leads of one conductor are aligned or twinned, so their clean join has no ordinary grain boundary and little or no resistance, whereas two conductors' has its own. The repeat is too small for wide islands. Semilocal functionals can make an oxide or a halide conduct too well."}, "layers_in_r²SCAN": {"lower RhAl": {"crystal": "CsCl type", "surface_cells": 5, "principal_strains_in_the_plane_percent": [0.0, 0.0], "strain_along_the_normal_percent": 0.0}, "Cl": {"atoms": {"Cl": 5}, "atoms_per_nm2": 8.0, "range_of_their_heights_A": 0.55}, "upper RhAl": {"crystal": "CsCl type", "surface_cells": 5, "principal_strains_in_the_plane_percent": [0.0, 0.0], "strain_along_the_normal_percent": 0.0, "least_angle_between_its_closest_rows_and_those_of_the_crystal_below_deg": 0}, "the_conductor's_atoms_at_the_join_beyond_two_perfect_faces": 0}, "resistance": {"by_method": {"r²SCAN": {"specific_resistance_fOhm_m2": 15.9, "conductance_per_fOhm_m2": 0.05449, "perfect_crystal's_ballistic_conductance_per_fOhm_m2": 0.413, "percent_of_channels_reflected": 86.8, "program's_estimate_of_the_k_sum's_error_in_the_conductance_percent": 0.9}, "PBEsol": {"specific_resistance_fOhm_m2": 12.5, "conductance_per_fOhm_m2": 0.06747, "perfect_crystal's_ballistic_conductance_per_fOhm_m2": 0.422, "percent_of_channels_reflected": 84.0, "program's_estimate_of_the_k_sum's_error_in_the_conductance_percent": 0.9}, "LAK": {"specific_resistance_fOhm_m2": 19.7, "conductance_per_fOhm_m2": 0.04506, "perfect_crystal's_ballistic_conductance_per_fOhm_m2": 0.403, "percent_of_channels_reflected": 88.8, "change_in_the_resistance_on_every_other_k_point_percent": 4.7}}, "range_across_methods_as_percent_of_their_mean": 45.3, "what_it_adds_to_a_via_of_10_by_10_nm_in_r²SCAN_ohm": 159}, "adhesion": {"the weakest cut": {"work_of_separation_J_m2": {"r²SCAN": 0.24, "PBEsol": 0.32, "RPBE": -0.1}, "Cl_atoms_on_each_half": {"lower": 2, "upper": 3}, "outer_layers_of_each_relaxed_half_ending_at_its_face": {"lower": "5 Al + 5 Rh / 5 Al + 5 Rh / 2 Cl", "upper": "5 Al + 5 Rh / 5 Al + 5 Rh / 3 Cl"}, "work_functions_of_the_parted_faces_in_r²SCAN_eV": {"lower half": 4.89, "upper half": 5.15}}}, "other_low_forms": [{"r²SCAN_energy_over_the_given_form_J_m2": 0.017, "r²SCAN_specific_resistance_fOhm_m2": 10.1}, {"r²SCAN_energy_over_the_given_form_J_m2": 0.037, "r²SCAN_specific_resistance_fOhm_m2": 13.3}], "with_copper_for_comparison": {"Cu(111) | about 7.5 Cl atoms per nm² | Cu(111)": {"specific_resistance_fOhm_m2": {"r²SCAN": 3.69, "PBEsol": 2.92, "LAK": 4.34}, "work_of_separation_J_m2": {"r²SCAN": 0.26, "PBEsol": 0.26, "RPBE": -0.12}}}, "bonds_and_charges_in_r²SCAN": {"Cl": {"its_atoms": {"Cl": {"atoms": 5, "mean_bader_charge_e": -0.73}}, "their_neighbours": {"Cl-Al": {"shortest_A": 2.42, "within_2.68_A": {"for_each_atom": 1.2, "mean_A": 2.45}}, "Cl-Cl": {"shortest_A": 3.3}, "Cl-Rh": {"shortest_A": 2.55, "within_2.93_A": {"for_each_atom": 2.0, "mean_A": 2.66}}}, "the_leads'_atoms_that_it_touches_beyond_that_range": {"Al": {"atoms": 6, "mean_bader_charge_e": 1.95}, "Rh": {"atoms": 10, "mean_bader_charge_e": -1.81}}}, "the leads' deeper relaxed planes": {"lower RhAl": {"Al": {"atoms": 10, "mean_bader_charge_e": 2.17}, "Rh": {"atoms": 10, "mean_bader_charge_e": -2.02}}, "upper RhAl": {"Rh": {"atoms": 10, "mean_bader_charge_e": -2.03}, "Al": {"atoms": 10, "mean_bader_charge_e": 2.16}}}, "net_bader_charge_e_per_nm2": {"Cl": -5.8}}, "notes": ["From the bottom up, the repeat's layers of atoms around the Cl are 5 Al + 5 Rh / 5 Al + 5 Rh / 5 Cl / 5 Al + 5 Rh / 5 Al + 5 Rh, with 2.1, 2.3, 2.4 and 2.1 Å between their mean heights. One plane there is crossed by no bond of under 2.97 Å between the leads' atoms.", "A small or negative work, as in RPBE, is unsure, since these methods have no long-range dispersion and only r²SCAN relaxed the gap. A negative one can mean that the rearranged halves lie lower, or that the faces repel at that gap in that method."], "structure": {"about": "The relaxed slab. Its first 20 atoms and its next 20 are perfect crystal, which the lower and the upper lead continue.", "cell_A": [[7.2959, 0.0, 0.0], [2.432, 8.5983, 0.0], [0.0, 0.0, 37.0]], "atoms_A": [["Al", 7.296, 2.579, 8.606], ["Al", 2.432, 6.019, 8.606], ["Al", 2.432, 0.86, 8.606], ["Al", 4.864, 4.299, 8.606], ["Al", 7.296, 7.738, 8.606], ["Rh", 4.864, 1.72, 8.606], ["Rh", 7.296, 5.159, 8.606], ["Rh", 0.0, 0.0, 8.606], ["Rh", 2.432, 3.439, 8.606], ["Rh", 4.864, 6.879, 8.606], ["Al", 6.08, 0.86, 6.5], ["Al", 1.216, 4.299, 6.5], ["Al", 3.648, 7.738, 6.5], ["Al", 3.648, 2.579, 6.5], ["Al", 6.08, 6.019, 6.5], ["Rh", 3.648, 0.0, 6.5], ["Rh", 6.08, 3.439, 6.5], ["Rh", 8.512, 6.879, 6.5], ["Rh", 1.216, 1.72, 6.5], ["Rh", 3.648, 5.159, 6.5], ["Rh", 2.343, 4.828, 25.908], ["Rh", 7.207, 1.388, 25.908], ["Rh", 7.207, 6.547, 25.908], ["Rh", 4.775, 3.108, 25.908], ["Rh", 4.775, 8.267, 25.908], ["Al", 7.207, 3.968, 25.908], ["Al", 4.775, 0.529, 25.908], ["Al", 4.775, 5.688, 25.908], ["Al", 2.343, 2.248, 25.908], ["Al", 2.343, 7.407, 25.908], ["Rh", 1.127, 3.108, 28.014], ["Rh", 8.423, 8.267, 28.014], ["Rh", 5.991, 4.828, 28.014], ["Rh", 3.559, 1.388, 28.014], ["Rh", 3.559, 6.547, 28.014], ["Al", 5.991, 2.248, 28.014], ["Al", 5.991, 7.407, 28.014], ["Al", 3.559, 3.968, 28.014], ["Al", 1.127, 0.529, 28.014], ["Al", 8.423, 5.688, 28.014], ["Al", 3.616, 7.705, 15.035], ["Al", 3.631, 2.538, 14.945], ["Al", 6.073, 6.017, 14.972], ["Al", 6.059, 0.841, 14.878], ["Al", 1.23, 4.295, 14.981], ["Rh", 8.482, 6.865, 14.898], ["Rh", 1.137, 1.67, 14.821], ["Rh", 3.64, 5.092, 14.81], ["Rh", 6.034, 8.554, 14.822], ["Rh", 6.032, 3.408, 14.765], ["Al", 2.429, 6.013, 12.857], ["Al", 2.42, 0.853, 12.835], ["Al", 4.86, 4.301, 12.8], ["Al", 7.295, 7.73, 12.837], ["Al", 7.292, 2.578, 12.814], ["Rh", 7.304, 5.167, 12.797], ["Rh", 2.43, 8.575, 12.783], ["Rh", 2.421, 3.427, 12.788], ["Rh", 4.864, 6.879, 12.798], ["Rh", 4.853, 1.713, 12.764], ["Al", 1.214, 4.299, 10.711], ["Al", 3.65, 7.73, 10.706], ["Al", 3.64, 2.578, 10.7], ["Al", 6.08, 6.019, 10.713], ["Al", 6.078, 0.852, 10.703], ["Rh", 6.08, 3.44, 10.697], ["Rh", 8.513, 6.876, 10.708], ["Rh", 1.212, 1.714, 10.706], ["Rh", 3.646, 5.16, 10.708], ["Rh", 3.644, -0.003, 10.704], ["Rh", 3.589, 1.389, 19.641], ["Rh", 3.512, 6.496, 19.718], ["Rh", 1.124, 3.102, 19.607], ["Rh", 8.456, 8.295, 19.708], ["Rh", 5.958, 4.824, 19.642], ["Al", 1.133, 0.54, 19.543], ["Al", 8.406, 5.668, 19.487], ["Al", 6.003, 2.241, 19.613], ["Al", 5.992, 7.402, 19.662], ["Al", 3.541, 3.97, 19.614], ["Rh", 4.776, 8.286, 21.726], ["Rh", 2.328, 4.821, 21.732], ["Rh", 7.217, 1.395, 21.735], ["Rh", 7.208, 6.529, 21.725], ["Rh", 4.775, 3.107, 21.745], ["Al", 2.34, 7.406, 21.695], ["Al", 7.202, 3.969, 21.652], ["Al", 4.774, 0.533, 21.686], ["Al", 4.778, 5.68, 21.689], ["Al", 2.347, 2.25, 21.657], ["Rh", 3.558, 6.548, 23.804], ["Rh", 1.126, 3.108, 23.798], ["Rh", 8.423, 8.266, 23.804], ["Rh", 5.99, 4.827, 23.808], ["Rh", 3.56, 1.389, 23.81], ["Al", 8.419, 5.684, 23.818], ["Al", 5.994, 2.249, 23.816], ["Al", 5.992, 7.407, 23.807], ["Al", 3.553, 3.968, 23.814], ["Al", 1.13, 0.531, 23.819], ["Cl", 4.099, 1.401, 17.064], ["Cl", 4.0, 7.802, 17.536], ["Cl", 1.141, 3.063, 17.057], ["Cl", 5.414, 4.815, 16.987], ["Cl", 8.122, 6.916, 17.423]]}, "run_times": ["r²SCAN relaxation of a bulk crystal, in our DFT code (2 atoms): 11 s on 16 vCPUs (Intel Xeon).", "r²SCAN relaxation of the bulk crystals on their common plane lattice, in our DFT code (2 atoms): 10 s on 16 vCPUs (AMD EPYC).", "search for the stack's forms with the learned potentials PET-MAD-XS and PET-MAD, 4 runs (105 atoms): 958 to 1,339 s each on 16 vCPUs (AMD EPYC, Intel Xeon).", "r²SCAN relaxation of the stack, in our DFT code, 13 runs (101 to 107 atoms): 203 to 1,194 s each on 16 vCPUs (AMD EPYC, Intel Xeon).", "r²SCAN single point of a strained bulk crystal, in our DFT code (2 atoms): 18 s on 16 vCPUs (Intel Xeon).", "r²SCAN single point, in our DFT code, 5 runs (52 to 105 atoms): 636 to 2,443 s each on 16 vCPUs (Intel Xeon).", "search for the weakest cut with the learned potentials PET-MAD-XS and PET-MAD, 2 runs (105 atoms): 184 to 202 s each on 16 vCPUs (AMD EPYC).", "r²SCAN relaxation of one of the parted halves, in our DFT code, 12 runs (51 to 54 atoms): 64 to 187 s each on 16 vCPUs (AMD EPYC, Intel Xeon).", "PBEsol relaxation of a bulk crystal, in our DFT code (2 atoms): 8 s on 16 vCPUs (AMD EPYC).", "PBEsol single point, in our DFT code, 3 runs (52 to 105 atoms): 290 to 327 s each on 16 vCPUs (AMD EPYC, Intel Xeon).", "RPBE relaxation of a bulk crystal, in our DFT code (2 atoms): 9 s on 16 vCPUs (AMD EPYC).", "RPBE single point, in our DFT code, 3 runs (52 to 105 atoms): 443 to 589 s each on 16 vCPUs (AMD EPYC, Intel Xeon).", "r²SCAN transmission in our DFT code, 4 runs (205 atoms): 67 to 385 s each on one H100.", "PBEsol transmission in our DFT code, 2 runs (205 atoms): 61 to 326 s each on one H100.", "LAK transmission in our DFT code (205 atoms): 88 s on one H100."]}